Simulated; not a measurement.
{"formula": "Ag4Zn2Al3", "space_group": "C2/m", "property": "orbital make-up of the electronic states", "method": {"name": "r²SCAN, with Löwdin's projections of the states", "program": "our DFT code", "known_error": "In our tests on 61 crystals, our DFT code and VASP agreed within 0.05 eV on a centre and 1 point on a share nine times in ten, but another choice of orbitals often changes a share by 10 to 60% of itself, and typically moves a centre by 0.1 eV, or by 0.3 for an early metal's d and 0.7 for a metal's p."}, "notes": ["Our DFT code projects the states on free atoms' orbitals, made orthogonal by Löwdin's method, and our own script averages over energy, so counts and shares are approximate.", "A shell's centre is the mean energy of the middle 80% of its filled states, over all its element's atoms, and its marks are the means around their 10% and 90% points. Its count includes its share of the bonds, so a formally empty shell has one too.", "In our tests against measurement (in arXiv:1505.05245 and arXiv:2007.11150), r²SCAN put the d states of Zn and Cd 1.6 to 3.2 eV too high.", "Energies are from the Fermi level, and states are counted down to −12 eV, or −17 for Zn 3d and Al 3p. A shell may have gaps between its marks, so its centre is a mean and needn't be a level. Weight in a distant band can pull a mark far out, and the centre too.", "Densities of states are of both spins, and are converged to about 5%, except beside narrow peaks and in dips. Those at the Fermi level are averaged over about 0.1 eV, so beside a steep edge they take in its tail."], "caution": "Some of these results are doubtful; see the notes after them.", "structure": {"cell": {"a": 9.02, "b": 2.951, "c": 11.254, "beta": 102.39}, "sites": [["Ag", "4i", 0.1199, 0, 0.4362], ["Ag", "4i", 0.3099, 0, 0.1092], ["Zn", "4i", 0.386, 0, 0.7799], ["Al", "2a", 0, 0, 0], ["Al", "4i", 0.3717, 0, 0.3459]], "relaxed_in": "r²SCAN", "starting_structure": "a calculated one from the Alexandria database"}, "values": {"filled_shells": {"Ag 4d": {"electrons_per_atom": 9.8, "centre_eV": -5.72, "lower_mark_eV": -7.0, "upper_mark_eV": -4.4}, "Zn 3d": {"electrons_per_atom": 10.0, "centre_eV": -7.8, "lower_mark_eV": -8.1, "upper_mark_eV": -7.1}, "Al 3p": {"electrons_per_atom": 2.8, "centre_eV": -3.75, "lower_mark_eV": -7.7, "upper_mark_eV": -0.7}}, "states_at_the_fermi_level_per_eV_per_atom": 0.25, "mean_states_per_eV_per_atom_in_ranges_from_the_fermi_level": {"−1.5 to 0 eV": 0.29, "−0.3 to 0 eV": 0.28, "0 to 0.3 eV": 0.22, "0 to 1.5 eV": 0.25}, "shares_at_the_fermi_level_percent": {"Al 3p": 46, "Ag 4d": 9, "Zn 3d": 1, "the rest": 44}, "states_at_the_fermi_level_per_eV_per_atom_of_its_element": {"Ag 4d": 0.049, "Zn 3d": 0.008, "Al 3p": 0.34}}, "ground_state": {"method": "r²SCAN", "program": "our DFT code", "energy_above_hull_meV_per_atom": 38, "magnetic_order": "none"}, "notes_on_the_results": {"notes": ["Within 1.5 eV of the Fermi level the density of states, per eV and atom and averaged over about 0.1 eV, is highest (0.35) at the upper end of that range. Within 1.5 eV of the Fermi level it is lowest (0.21) at +0.70 eV.", "The rest of the states lies in shells that aren't named, such as most elements' outer s, or in no orbital, as between the atoms. At the Fermi level it is so large that the named shells are a poor description. Most metals' empty p shells aren't projected on, so their neighbours' counts and shares take in part of that weight."]}, "run_times": {"this_property": ["Our DFT code, r²SCAN single point with density of states (9 atoms, 676 k-points, 3,174-point k-mesh for the density of states): 36 s on 16 vCPUs (AMD EPYC)."]}}